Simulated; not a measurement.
{"material": "amorphous Al₀.₈Ta₀.₂O₁.₇ on monolayer WS₂", "family": "amorphous insulators on monolayer channels", "design": {"channel": "WS2", "host": "Al", "guest": "Ta", "share": 0.2, "nitrogen": 0}, "what": "one periodic stack of amorphous Al₀.₈Ta₀.₂O₁.₇ and monolayer WS₂, with two interfaces", "formula": "Al37Ta9W12H8O82S24", "method": "A stack is periodic, with one perfect trigonal prismatic sheet of 12 formula units between the two faces of a film of the insulator. The film was melted and quenched alone by the learned potential PET-MAD, with every mass set to 25 u, and four hydrogens on each face, which extra anions balance (two H₂O in an oxide). Restraints kept it within 21 Å, the anions apart, and each hydrogen on an anion near its face. That potential, with D3's dispersion, laid the sheet on the film and set the stack's height. Then r²SCAN+rVV10 relaxed its atoms for up to about eight steps at Γ, and r²SCAN at one other k-point lined up the sheet and the film's middle by the potentials at their atoms. The insulator's edges are medians over 6 cells of the glass alone, which PET-MAD quenched and r²SCAN relaxed. They are from PBE0 with 1/ε∞ of exact exchange, in one snapshot of PET-MAD's zero-point and 300 K vibrations. The sheet is cut from the 2H crystal, as r²SCAN+rVV10 relaxes that. Its edges are the free sheet's in HSE06, each moved as spin–orbit coupling moves r²SCAN's. The code is our DFT code, but for the crystal, the spin–orbit shifts and the glass's ε∞, which are VASP's.", "check_against_measurements": {"summary": "This method failed its check, against 20 barriers for holes by photoemission on MoS₂ and WS₂ of one or more layers. A change of insulator was 1.31 eV off (root mean square), where 0.5 was allowed and predicting no change gives 1.28. The values were 1.0 eV off, and the worst, one each of TiO₂ and ZnO, 2.5 eV. Three changes of channel on silica were 0.95 eV off, against 0.57. Six conduction edges by internal photoemission were from 0.4 eV too low to 1.4 eV too high. These figures are from before hydrogen was tethered to the anions in the melt. The channel's gap, which the barrier for electrons subtracts, is unchecked, as are the density, the permittivity and the bonds.", "properties": {}}, "caveats": ["The barriers rest on the dipoles of the film's faces, which the potential and the assumed amount of hydrogen set, and the standard errors leave that out. The potential feels no long-range field, and nothing keeps a film unpolarised. So a stack's barriers are for the film's middle, between faces whose own can differ by 2 eV. An insulator that is grown on a sheet may meet it quite differently, and its screening of the sheet's gap isn't included.", "A stack has a gap if r²SCAN gives it over 0.3 eV at its one k-point. The others are averaged in, and the mean is unsound if they are the majority.", "By our own rule, a cell is partly crystallised if its cations' strongest Bragg peak is over half a perfect crystal's. Glassy ones have 0.15 to 0.4 of it, and some lie between.", "The hybrid's gaps of these glasses can miss those of real films by about 2 eV either way. Silica's is 9.9 eV against a measured 8.9 (Afanas'ev and Stesmans, 2000).", "The quick quench leaves defects in some films, such as molecules of water, or silicon with under four anions."], "against_photoemission": "This very pair wasn't compared. In the check's Al₂O₃ on monolayer WS₂, the barrier for holes is 0.32 eV above one group's measured value. This design may miss by another amount.", "this_stack": {"electron_barrier_ev": 1.828, "hole_barrier_ev": 3.178, "r2scan_gap_at_one_k_point_ev": 2.454}, "mean_of_all_stacks": {"electron_barrier_ev": 1.822, "hole_barrier_ev": 3.184, "percent_with_a_gap": 100.0}, "partly_crystallised": false, "strongest_bragg_peak_of_the_cations": 0.296, "closest_pair_across_without_hydrogen": {"atoms": "S–O", "angstrom": 2.92}, "hydrogens_on_no_anion": 0, "oxygens_with_two_or_more_hydrogens": 0, "quench_ps": 14.1, "structure_from_learned_potential": {"lattice_angstrom": [[10.97, 0.0, 0.0], [-5.485, 9.5, 0.0], [0.0, 0.0, 25.291]], "sites_fractional": [["W", 0.1623, 0.6697, 0.0543], ["S", 0.8282, 0.3366, 0.993], ["S", 0.8284, 0.3354, 0.1166], ["W", 0.3289, 0.0032, 0.0543], ["S", 0.9947, 0.669, 0.993], ["S", 0.9967, 0.6707, 0.1166], ["W", 0.1618, 0.1697, 0.0541], ["S", 0.8284, 0.8357, 0.9932], ["S", 0.83, 0.838, 0.1167], ["W", 0.3288, 0.5036, 0.0546], ["S", 0.9949, 0.1696, 0.9923], ["S", 0.9959, 0.17, 0.1162], ["W", 0.4956, 0.8362, 0.0548], ["S", 0.1621, 0.5028, 0.9926], ["S", 0.1621, 0.5034, 0.1162], ["W", 0.4954, 0.3356, 0.0551], ["S", 0.1617, 0.0029, 0.9925], ["S", 0.1628, 0.0043, 0.116], ["W", 0.6626, 0.6704, 0.0557], ["S", 0.3308, 0.3374, 0.9926], ["S", 0.3276, 0.3363, 0.1156], ["W", 0.8295, 0.0036, 0.0545], ["S", 0.4966, 0.6701, 0.9935], ["S", 0.4953, 0.6697, 0.1169], ["W", 0.6617, 0.1694, 0.0545], ["S", 0.3296, 0.8364, 0.9924], ["S", 0.3288, 0.8368, 0.1161], ["W", 0.8301, 0.5031, 0.0555], ["S", 0.4955, 0.17, 0.9927], ["S", 0.4954, 0.1693, 0.1163], ["W", 0.996, 0.8366, 0.0546], ["S", 0.6636, 0.5033, 0.9955], ["S", 0.6628, 0.5033, 0.117], ["W", 0.9954, 0.3361, 0.0545], ["S", 0.6624, 0.003, 0.9928], ["S", 0.6627, 0.0037, 0.1161], ["Al", 0.2316, 0.7037, 0.5075], ["O", 0.8793, 0.5044, 0.8502], ["O", 0.6903, 0.9046, 0.4672], ["Al", 0.7523, 0.7508, 0.3247], ["O", 0.472, 0.1668, 0.3435], ["O", 0.9229, 0.8572, 0.3404], ["O", 0.5854, 0.5403, 0.6225], ["O", 0.8719, 0.7331, 0.5684], ["Al", 0.4465, 0.5665, 0.7381], ["Al", 0.0617, 0.3591, 0.5055], ["O", 0.0081, 0.0215, 0.4345], ["Al", 0.7317, 0.0555, 0.6307], ["O", 0.6817, 0.391, 0.4005], ["O", 0.4474, 0.5596, 0.8094], ["O", 0.9358, 0.1165, 0.339], ["Al", 0.49, 0.5499, 0.3438], ["O", 0.5789, 0.7116, 0.7063], ["Al", 0.0819, 0.9413, 0.7282], ["O", 0.656, 0.12, 0.4191], ["O", 0.1906, 0.353, 0.6462], ["O", 0.9434, 0.9884, 0.5285], ["Al", 0.9178, 0.9131, 0.5937], ["Al", 0.1688, 0.0837, 0.8301], ["Al", 0.4104, 0.2762, 0.7512], ["O", 0.9597, 0.5982, 0.6274], ["O", 0.655, 0.6357, 0.3842], ["O", 0.9864, 0.2639, 0.7091], ["Al", 0.2614, 0.4218, 0.8073], ["O", 0.0907, 0.7231, 0.4968], ["Al", 0.8489, 0.9025, 0.4686], ["Al", 0.7632, 0.7539, 0.7204], ["Al", 0.0807, 0.6679, 0.6774], ["Al", 0.0325, 0.0285, 0.3631], ["O", 0.7377, 0.7414, 0.7914], ["O", 0.2738, 0.2625, 0.8018], ["O", 0.248, 0.068, 0.5115], ["O", 0.6897, 0.8649, 0.3015], ["O", 0.3676, 0.244, 0.4296], ["Ta", 0.7222, 0.3007, 0.5443], ["Al", 0.1136, 0.0967, 0.4944], ["O", 0.832, 0.7305, 0.4644], ["O", 0.9014, 0.0692, 0.6282], ["Al", 0.7943, 0.0528, 0.2948], ["O", 0.6148, 0.3662, 0.8933], ["Ta", 0.6951, 0.3274, 0.8343], ["O", 0.1584, 0.7203, 0.816], ["O", 0.1578, 0.1101, 0.6943], ["O", 0.1622, 0.5221, 0.3659], ["O", 0.404, 0.5853, 0.6163], ["O", 0.4328, 0.4139, 0.7085], ["O", 0.206, 0.0427, 0.3499], ["O", 0.6476, 0.147, 0.8524], ["O", 0.1864, 0.5972, 0.655], ["Al", 0.9256, 0.6798, 0.5112], ["Al", 0.0557, 0.1818, 0.6659], ["Al", 0.5701, 0.419, 0.2736], ["Al", 0.3489, 0.3831, 0.4568], ["O", 0.636, 0.0569, 0.3146], ["Ta", 0.7858, 0.594, 0.6277], ["O", 0.4333, 0.3772, 0.3212], ["O", 0.4114, 0.9948, 0.638], ["O", 0.0036, 0.32, 0.4399], ["O", 0.3784, 0.9885, 0.4251], ["Al", 0.3265, 0.2287, 0.3603], ["O", 0.0414, 0.5431, 0.7313], ["O", 0.8545, 0.122, 0.2332], ["O", 0.1241, 0.4371, 0.8349], ["O", 0.3801, 0.5085, 0.4067], ["O", 0.4008, 0.1422, 0.7088], ["Al", 0.8344, 0.9365, 0.8049], ["Al", 0.4774, 0.9335, 0.5828], ["Al", 0.4956, 0.0491, 0.7054], ["O", 0.2837, 0.0383, 0.8668], ["O", 0.262, 0.4943, 0.7435], ["O", 0.8992, 0.3129, 0.5349], ["Al", 0.3939, 0.4181, 0.6366], ["Al", 0.2624, 0.5993, 0.5952], ["Al", 0.3363, 0.9934, 0.3582], ["O", 0.5048, 0.3466, 0.2133], ["O", 0.8686, 0.3124, 0.3431], ["O", 0.6272, 0.6088, 0.895], ["O", 0.6413, 0.5984, 0.2877], ["O", 0.1849, 0.2898, 0.4968], ["Ta", 0.5389, 0.934, 0.45], ["Al", 0.295, 0.9049, 0.8155], ["O", 0.5658, 0.3189, 0.7849], ["O", 0.4189, 0.8853, 0.8583], ["Ta", 0.6831, 0.5319, 0.4433], ["O", 0.5937, 0.8788, 0.6152], ["O", 0.1868, 0.9721, 0.7835], ["O", 0.7793, 0.7952, 0.6417], ["O", 0.4959, 0.8318, 0.3856], ["O", 0.1775, 0.5242, 0.5339], ["O", 0.3204, 0.7681, 0.5701], ["O", 0.3585, 0.2476, 0.614], ["Al", 0.3937, 0.1207, 0.4719], ["O", 0.7112, 0.4004, 0.6016], ["O", 0.5249, 0.48, 0.4828], ["O", 0.655, 0.8667, 0.85], ["O", 0.562, 0.2323, 0.5027], ["O", 0.7606, 0.0413, 0.7805], ["O", 0.9949, 0.0298, 0.8386], ["Ta", 0.2741, 0.0693, 0.6404], ["Al", 0.8213, 0.1925, 0.7422], ["O", 0.4217, 0.6567, 0.3211], ["O", 0.1, 0.9815, 0.6076], ["Ta", 0.0301, 0.5292, 0.8075], ["O", 0.7983, 0.6192, 0.7017], ["Ta", 0.0435, 0.3268, 0.3703], ["Al", 0.5937, 0.9786, 0.8232], ["O", 0.458, 0.9662, 0.769], ["O", 0.6625, 0.1249, 0.5842], ["Al", 0.5842, 0.7118, 0.6339], ["O", 0.3513, 0.8719, 0.3132], ["O", 0.6825, 0.1131, 0.6915], ["O", 0.9148, 0.9204, 0.7361], ["O", 0.4806, 0.9685, 0.5149], ["O", 0.3445, 0.7239, 0.4557], ["O", 0.1741, 0.2545, 0.3686], ["O", 0.69, 0.3592, 0.291], ["O", 0.8408, 0.3321, 0.7814], ["Ta", 0.671, 0.2284, 0.358], ["Al", 0.3386, 0.6431, 0.3908], ["Al", 0.6073, 0.6901, 0.8401], ["O", 0.139, 0.8467, 0.6895], ["Al", 0.5235, 0.8515, 0.3182], ["O", 0.7953, 0.4988, 0.4993], ["Al", 0.1303, 0.4457, 0.6954], ["H", 0.7897, 0.1089, 0.2054], ["H", 0.4301, 0.3557, 0.1978], ["H", 0.2673, 0.7868, 0.3029], ["H", 0.7867, 0.4128, 0.2801], ["H", 0.617, 0.4578, 0.8968], ["H", 0.4063, 0.8624, 0.8954], ["H", 0.7012, 0.6709, 0.9186], ["H", 0.3414, 0.0777, 0.8978]]}, "structure_after_r2scan": {"lattice_angstrom": [[10.97, 0.0, 0.0], [-5.485, 9.5, 0.0], [0.0, 0.0, 25.291]], "sites_fractional": [["W", 0.1622, 0.6706, 0.0557], ["S", 0.8288, 0.338, 0.9936], ["S", 0.8292, 0.3362, 0.1179], ["W", 0.3292, 0.0044, 0.0557], ["S", 0.9952, 0.6703, 0.9938], ["S", 0.9967, 0.6715, 0.1182], ["W", 0.1616, 0.1705, 0.055], ["S", 0.8288, 0.8368, 0.9939], ["S", 0.8297, 0.8387, 0.1181], ["W", 0.329, 0.5048, 0.0555], ["S", 0.9953, 0.1707, 0.9929], ["S", 0.9964, 0.1709, 0.1173], ["W", 0.4957, 0.8375, 0.056], ["S", 0.1623, 0.5043, 0.9934], ["S", 0.1619, 0.5036, 0.1176], ["W", 0.496, 0.337, 0.0561], ["S", 0.1617, 0.0033, 0.9936], ["S", 0.1625, 0.0049, 0.1176], ["W", 0.6625, 0.6712, 0.0566], ["S", 0.3302, 0.3381, 0.9933], ["S", 0.3275, 0.337, 0.1168], ["W", 0.8295, 0.0047, 0.0555], ["S", 0.4962, 0.6717, 0.9941], ["S", 0.4949, 0.6705, 0.1183], ["W", 0.6619, 0.1706, 0.0555], ["S", 0.3293, 0.8374, 0.9937], ["S", 0.3288, 0.8376, 0.1178], ["W", 0.83, 0.5042, 0.0565], ["S", 0.4952, 0.1706, 0.9935], ["S", 0.4957, 0.1702, 0.1178], ["W", 0.9957, 0.8372, 0.0559], ["S", 0.664, 0.5045, 0.9961], ["S", 0.6629, 0.5042, 0.1184], ["W", 0.9957, 0.337, 0.0553], ["S", 0.662, 0.0039, 0.9935], ["S", 0.6629, 0.0046, 0.1176], ["Al", 0.2336, 0.7039, 0.5076], ["O", 0.8784, 0.5034, 0.85], ["O", 0.6909, 0.9037, 0.4672], ["Al", 0.7525, 0.7521, 0.3249], ["O", 0.4717, 0.1668, 0.3443], ["O", 0.9228, 0.8597, 0.3406], ["O", 0.5864, 0.5399, 0.6215], ["O", 0.8737, 0.7334, 0.5682], ["Al", 0.4462, 0.5663, 0.7376], ["Al", 0.0621, 0.358, 0.5057], ["O", 0.0102, 0.0222, 0.4346], ["Al", 0.7325, 0.0565, 0.6298], ["O", 0.6804, 0.3907, 0.4006], ["O", 0.4475, 0.5597, 0.8089], ["O", 0.9326, 0.1152, 0.3408], ["Al", 0.4912, 0.5495, 0.3444], ["O", 0.5791, 0.7109, 0.7057], ["Al", 0.0811, 0.9404, 0.7272], ["O", 0.6557, 0.1203, 0.4196], ["O", 0.1907, 0.3526, 0.646], ["O", 0.9435, 0.988, 0.5281], ["Al", 0.9181, 0.9133, 0.5933], ["Al", 0.1696, 0.0832, 0.8293], ["Al", 0.4107, 0.2761, 0.7504], ["O", 0.9585, 0.5941, 0.6265], ["O", 0.6555, 0.6382, 0.3849], ["O", 0.9867, 0.2628, 0.709], ["Al", 0.2614, 0.422, 0.8072], ["O", 0.0925, 0.7226, 0.4965], ["Al", 0.8503, 0.9029, 0.4681], ["Al", 0.7636, 0.755, 0.7201], ["Al", 0.079, 0.6656, 0.677], ["Al", 0.0344, 0.0315, 0.3632], ["O", 0.7381, 0.7418, 0.7909], ["O", 0.2746, 0.2625, 0.8006], ["O", 0.2489, 0.0672, 0.5121], ["O", 0.6891, 0.8655, 0.3011], ["O", 0.3666, 0.243, 0.4298], ["Ta", 0.7225, 0.3017, 0.5441], ["Al", 0.1145, 0.0961, 0.4946], ["O", 0.8337, 0.7311, 0.4645], ["O", 0.9022, 0.0697, 0.6274], ["Al", 0.7932, 0.0537, 0.2959], ["O", 0.6116, 0.3635, 0.8926], ["Ta", 0.6938, 0.326, 0.8339], ["O", 0.1565, 0.7199, 0.8152], ["O", 0.1584, 0.1097, 0.6932], ["O", 0.1627, 0.5215, 0.3655], ["O", 0.4047, 0.5851, 0.6164], ["O", 0.4331, 0.4141, 0.7078], ["O", 0.2063, 0.0415, 0.3499], ["O", 0.6457, 0.1452, 0.851], ["O", 0.1858, 0.5961, 0.6548], ["Al", 0.9273, 0.6799, 0.5109], ["Al", 0.056, 0.1817, 0.6654], ["Al", 0.5707, 0.4189, 0.2742], ["Al", 0.3497, 0.3829, 0.4572], ["O", 0.6352, 0.0571, 0.3153], ["Ta", 0.7868, 0.5947, 0.6273], ["O", 0.4348, 0.3772, 0.3221], ["O", 0.4113, 0.9944, 0.6373], ["O", 0.0059, 0.3208, 0.44], ["O", 0.3779, 0.9874, 0.425], ["Al", 0.3277, 0.2276, 0.3603], ["O", 0.0399, 0.5414, 0.7308], ["O", 0.857, 0.1292, 0.2354], ["O", 0.1233, 0.4364, 0.8346], ["O", 0.3795, 0.5071, 0.4067], ["O", 0.4008, 0.1427, 0.7076], ["Al", 0.8339, 0.9368, 0.8046], ["Al", 0.478, 0.9337, 0.5823], ["Al", 0.4957, 0.05, 0.7043], ["O", 0.2855, 0.0383, 0.8654], ["O", 0.2618, 0.4937, 0.7432], ["O", 0.8995, 0.3125, 0.5349], ["Al", 0.3946, 0.4181, 0.6361], ["Al", 0.2623, 0.5979, 0.5952], ["Al", 0.3364, 0.9924, 0.3581], ["O", 0.4978, 0.3435, 0.215], ["O", 0.869, 0.3131, 0.3437], ["O", 0.6257, 0.6073, 0.8946], ["O", 0.643, 0.5983, 0.2886], ["O", 0.1859, 0.2893, 0.4972], ["Ta", 0.5392, 0.933, 0.45], ["Al", 0.2945, 0.9046, 0.8141], ["O", 0.5665, 0.3195, 0.7838], ["O", 0.4178, 0.8826, 0.8563], ["Ta", 0.6836, 0.5327, 0.4435], ["O", 0.5946, 0.8791, 0.6147], ["O", 0.1872, 0.9725, 0.7822], ["O", 0.7801, 0.7951, 0.6412], ["O", 0.4965, 0.8334, 0.3854], ["O", 0.1785, 0.5238, 0.5337], ["O", 0.3212, 0.7669, 0.5703], ["O", 0.3582, 0.2484, 0.6127], ["Al", 0.3938, 0.1194, 0.472], ["O", 0.71, 0.398, 0.602], ["O", 0.5254, 0.481, 0.4829], ["O", 0.6551, 0.8668, 0.8493], ["O", 0.5613, 0.2322, 0.5029], ["O", 0.7596, 0.0403, 0.7793], ["O", 0.9954, 0.0289, 0.8377], ["Ta", 0.2746, 0.0701, 0.639], ["Al", 0.8207, 0.1923, 0.7414], ["O", 0.4228, 0.6561, 0.3217], ["O", 0.0995, 0.9806, 0.6071], ["Ta", 0.029, 0.5283, 0.8073], ["O", 0.7993, 0.6206, 0.7012], ["Ta", 0.0438, 0.3266, 0.3702], ["Al", 0.5929, 0.9772, 0.822], ["O", 0.4575, 0.9656, 0.7675], ["O", 0.6614, 0.1241, 0.5834], ["Al", 0.585, 0.7118, 0.6332], ["O", 0.353, 0.872, 0.3129], ["O", 0.6828, 0.1145, 0.6905], ["O", 0.9148, 0.9214, 0.7352], ["O", 0.4781, 0.9674, 0.5144], ["O", 0.3455, 0.7226, 0.4557], ["O", 0.1731, 0.2515, 0.3675], ["O", 0.69, 0.3578, 0.2907], ["O", 0.8393, 0.3315, 0.7805], ["Ta", 0.6709, 0.2286, 0.3584], ["Al", 0.3388, 0.6427, 0.3904], ["Al", 0.6076, 0.69, 0.8398], ["O", 0.136, 0.844, 0.6887], ["Al", 0.5224, 0.8509, 0.3178], ["O", 0.796, 0.4989, 0.4996], ["Al", 0.1295, 0.4449, 0.6952], ["H", 0.7937, 0.1222, 0.2079], ["H", 0.4137, 0.3424, 0.2038], ["H", 0.2703, 0.7966, 0.2965], ["H", 0.7865, 0.4087, 0.2792], ["H", 0.6149, 0.4557, 0.8966], ["H", 0.4054, 0.8577, 0.8931], ["H", 0.7006, 0.6677, 0.9182], ["H", 0.3471, 0.0807, 0.8952]]}, "definitions": "The barrier for holes is the channel's valence edge less the insulator's, and that for electrons is the insulator's conduction edge less the channel's. By our own rule, the glass's valence edge passes over one filled level for every 20 anions, which in oxides usually puts it 0.2 to 0.7 eV under the highest, and with nitrogen can put it further. Its conduction edge passes over up to as many empty levels that are spread over fewer than ten atoms.", "run_times": ["r²SCAN and HSE06 on the channel in our DFT code, 2 runs (3 to 12 atoms): 22 to 28 s each on 16 vCPUs (AMD EPYC, Intel Xeon).", "melt, quench and vibrations of the glass with PET-MAD, 6 runs (119 atoms): 1,177 to 2,408 s each on 4 vCPUs (AMD EPYC, Intel Xeon).", "r²SCAN relaxation of the glass in our DFT code, 6 runs (119 atoms): 113 to 443 s each on 16 vCPUs (AMD EPYC, Intel Xeon).", "levels of the glass in our DFT code, once with HSE06 and twice with dielectric-dependent PBE0, 6 runs (119 atoms): 193 to 352 s each on 16 vCPUs (AMD EPYC, Intel Xeon).", "melt and quench of the film with PET-MAD, 16 runs (136 atoms): 1,854 to 2,427 s each on 4 vCPUs (AMD EPYC).", "relaxation of the sheet on the film with PET-MAD and D3, 16 runs (172 atoms): 475 to 859 s each on 4 vCPUs (AMD EPYC).", "r²SCAN+rVV10 relaxation of the stack in our DFT code, 16 runs (172 atoms): 51 to 138 s each on 16 vCPUs (AMD EPYC, Intel Xeon)."]}